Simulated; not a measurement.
{"formula": "YPd6In", "space_group": "P4/mmm", "property": "electric field gradients and quadrupole couplings", "method": {"name": "r²SCAN", "program": "our DFT code", "known_error": "In our tests on 74 crystals, 83 quadrupole couplings of various elements lay typically 10% from the measured ones, and within 25% four times in five, though small ones can be far off."}, "notes": ["The gradients are for atoms at rest. Vzz is the tensor's principal value of largest size. A coupling is the size of eQVzz/h, for the isotope's tabulated quadrupole moment Q (Stone, IAEA, INDC(NDS)-0833, 2021). A site's number counts its element's sites in the structure's order.", "Spin–orbit coupling is left out, which can move the gradients at and beside In. In our tests it moved some heavy elements' by next to nothing, and Bi's in Bi₂Se₃ by over half."], "caution": "Some of these results are doubtful; see the notes after them.", "values": {"sites": {"Y": {"Vzz_1e21_V_per_m2": -0.24, "asymmetry": 0.0}, "Pd1": {"Vzz_1e21_V_per_m2": -12.9, "asymmetry": 0.0, "isotope": "105Pd", "quadrupole_coupling_size_MHz": 205, "highest_NQR_line_MHz": 61.5}, "Pd2": {"Vzz_1e21_V_per_m2": -4.23, "asymmetry": 0.0, "isotope": "105Pd", "quadrupole_coupling_size_MHz": 67.5, "highest_NQR_line_MHz": 20.2}, "Pd3": {"Vzz_1e21_V_per_m2": -6.87, "asymmetry": 0.13, "isotope": "105Pd", "quadrupole_coupling_size_MHz": 110, "highest_NQR_line_MHz": 32.8}, "In": {"Vzz_1e21_V_per_m2": -1.36, "asymmetry": 0.0, "Vzz_axis": "along c", "isotope": "115In", "quadrupole_coupling_size_MHz": 25.4, "highest_NQR_line_MHz": 4.23}}}, "structure": {"cell": {"a": 4.054, "c": 8.082}, "sites": [["Y", "1a", 0, 0, 0], ["Pd", "1c", 0.5, 0.5, 0], ["Pd", "1d", 0.5, 0.5, 0.5], ["Pd", "4i", 0, 0.5, 0.2576], ["In", "1b", 0, 0, 0.5]], "relaxed_in": "r²SCAN", "starting_structure": "a calculated one from the Alexandria database"}, "ground_state": {"method": "r²SCAN", "program": "our DFT code", "energy_above_hull_meV_per_atom": 14, "magnetic_order": "none"}, "notes_on_the_results": {"notes": ["By Löwdin's projections, In's p orbital along the axis of Vzz holds 0.68 electrons, and the two across it 0.63 each on average. These counts move charge from anions to cations, so they compare only between sites with like neighbours, and to about 0.03 electron. In our tests an imbalance of under 0.2 electron followed the gradient poorly.", "The gradient at Pd1, Pd2 and Pd3 is what is left of large parts that cancel. In our repeats of gradients over 0.3 × 10²¹ V/m² that passed our other checks, our DFT code's and VASP's sizes differed by over a quarter at 3 of 36 sites of Pd and 12 of 55 of Pt.", "At Y, Pd1, Pd2 and Pd3, a coarser mesh of k-points may change the gradient by up to a quarter, or by 0.04 × 10²¹ V/m² where it is small."]}, "run_times": {"this_property": ["Our DFT code, r²SCAN single point with electric field gradients (8 atoms, 2,744 k-points): 12 s on 16 vCPUs (AMD EPYC).", "Our DFT code, r²SCAN single point with electric field gradients (8 atoms, 1,440 k-points): 24 s on 4 vCPUs (AMD EPYC).", "Our DFT code, r²SCAN single point (8 atoms, 648 k-points): 20 s on 4 vCPUs (AMD EPYC).", "Together these used 6.1 vCPU-minutes."]}}